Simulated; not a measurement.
{"formula": "La2MgNiO6", "space_group": "C2/m", "property": "infrared spectrum", "method": {"name": "r²SCAN+U (U = 2.4 eV on Ni), from the harmonic vibrations at Γ and the Born charges", "program": "dft", "known_error": "In our tests of r²SCAN on 200 measured infrared and Raman lines of 41 crystals, half of the frequencies were within 1.6% and nine in ten within 7%, soft ones worst, but no intensity was compared with a measurement."}, "notes": ["By symmetry, the optical modes are 7Ag + 5Bg, seen in Raman spectra alone; and 6Au + 9Bu, seen in infrared spectra alone.", "Only a few kinds of bond are examined in naming a mode's motion, so it may also stretch others.", "The lines are at their harmonic, transverse frequencies. Stability away from Γ wasn't calculated. Intensities are areas, averaged over directions and for a mole of the formula as it's written. A relative one has the largest as 100, and is null where symmetry forbids the line. Brackets give the direction of the field that is absorbed. Only the main shares of the kinetic energy are given.", "The remaining notes are on the crystal's structure and ground state.", "In a compound of low-spin Fe, Co or Ni without moments, the gap in r²SCAN+U can be too wide as well as too narrow."], "caution": "Some of these results are doubtful; see the notes after them.", "structure": {"cell": {"a": 9.404, "b": 5.417, "c": 5.49, "beta": 125.39}, "sites": [["La", "4i", 0.2491, 0, 0.7461], ["Mg", "2a", 0, 0, 0], ["Ni", "2d", 0, 0.5, 0.5], ["O", "4i", 0.2603, 0, 0.2005], ["O", "8j", 0.032, 0.2585, 0.2935]], "relaxed_in": "r²SCAN+U (U = 2.4 eV on Ni)", "starting_structure": "a calculated one from the Alexandria database"}, "values": {"infrared_active_lines": 15, "strongest_line_cm-1": 620, "its_intensity_km_per_mol": 962, "total_intensity_km_per_mol": 7716, "highest_polar_longitudinal_frequency_cm-1": 703, "lines": [{"frequency_cm-1": 54, "symmetry": "Bg", "relative_intensity": null, "raman_active": true, "kinetic_energy": "O 100%"}, {"frequency_cm-1": 93, "symmetry": "Bg", "relative_intensity": null, "raman_active": true, "kinetic_energy": "O 85%"}, {"frequency_cm-1": 140, "symmetry": "Ag", "relative_intensity": null, "raman_active": true, "kinetic_energy": "La 99%"}, {"frequency_cm-1": 143, "symmetry": "Bg", "relative_intensity": null, "raman_active": true, "kinetic_energy": "La 85%, O 15%"}, {"frequency_cm-1": 150, "symmetry": "Ag", "relative_intensity": null, "raman_active": true, "kinetic_energy": "La 95%"}, {"frequency_cm-1": 152, "symmetry": "Au (∥ b)", "relative_intensity": 85, "raman_active": false, "kinetic_energy": "O 40%, La 38%, Ni 19%"}, {"frequency_cm-1": 163, "symmetry": "Bu (⊥ b)", "relative_intensity": 78, "raman_active": false, "kinetic_energy": "La 39%, O 36%, Ni 21%"}, {"frequency_cm-1": 180, "symmetry": "Bu (⊥ b)", "relative_intensity": 83, "raman_active": false, "kinetic_energy": "La 39%, O 34%, Ni 23%"}, {"frequency_cm-1": 225, "symmetry": "Ag", "relative_intensity": null, "raman_active": true, "kinetic_energy": "O 95%"}, {"frequency_cm-1": 282, "symmetry": "Au (∥ b)", "relative_intensity": 0, "raman_active": false, "kinetic_energy": "O 98%"}, {"frequency_cm-1": 308, "symmetry": "Au (∥ b)", "relative_intensity": 2, "raman_active": false, "kinetic_energy": "O 99%"}, {"frequency_cm-1": 352, "symmetry": "Bu (⊥ b)", "relative_intensity": 35, "raman_active": false, "kinetic_energy": "O 62%, Mg 37%"}, {"frequency_cm-1": 362, "symmetry": "Au (∥ b)", "relative_intensity": 66, "raman_active": false, "kinetic_energy": "Mg 72%, O 27%"}, {"frequency_cm-1": 371, "symmetry": "Bu (⊥ b)", "relative_intensity": 73, "raman_active": false, "kinetic_energy": "Mg 78%, O 21%"}, {"frequency_cm-1": 381, "symmetry": "Bu (⊥ b)", "relative_intensity": 39, "raman_active": false, "kinetic_energy": "O 52%, Mg 45%"}, {"frequency_cm-1": 396, "symmetry": "Bg", "relative_intensity": null, "raman_active": true, "kinetic_energy": "O 99%"}, {"frequency_cm-1": 412, "symmetry": "Ag", "relative_intensity": null, "raman_active": true, "kinetic_energy": "O 100%"}, {"frequency_cm-1": 432, "symmetry": "Ag", "relative_intensity": null, "raman_active": true, "kinetic_energy": "O 100%"}, {"frequency_cm-1": 437, "symmetry": "Au (∥ b)", "relative_intensity": 6, "raman_active": false, "kinetic_energy": "Ni 45%, O 39%, Mg 16%"}, {"frequency_cm-1": 445, "symmetry": "Bu (⊥ b)", "relative_intensity": 16, "raman_active": false, "kinetic_energy": "Ni 46%, O 42%"}, {"frequency_cm-1": 460, "symmetry": "Bu (⊥ b)", "relative_intensity": 40, "raman_active": false, "kinetic_energy": "O 50%, Ni 44%"}, {"frequency_cm-1": 576, "symmetry": "Ag", "relative_intensity": null, "raman_active": true, "kinetic_energy": "O 100%", "motion": "stretches Ni–O"}, {"frequency_cm-1": 577, "symmetry": "Bg", "relative_intensity": null, "raman_active": true, "kinetic_energy": "O 100%", "motion": "stretches Ni–O"}, {"frequency_cm-1": 617, "symmetry": "Bu (⊥ b)", "relative_intensity": 94, "raman_active": false, "kinetic_energy": "O 79%, Ni 19%", "motion": "stretches Ni–O"}, {"frequency_cm-1": 620, "symmetry": "Au (∥ b)", "relative_intensity": 100, "raman_active": false, "kinetic_energy": "O 77%, Ni 22%", "motion": "stretches Ni–O"}, {"frequency_cm-1": 632, "symmetry": "Bu (⊥ b)", "relative_intensity": 84, "raman_active": false, "kinetic_energy": "O 81%, Ni 17%", "motion": "stretches Ni–O"}, {"frequency_cm-1": 703, "symmetry": "Ag", "relative_intensity": null, "raman_active": true, "kinetic_energy": "O 100%", "motion": "stretches Ni–O"}]}, "ground_state": {"method": "r²SCAN+U", "program": "dft", "energy_above_hull_meV_per_atom": 0, "magnetic_order": "none"}, "notes_on_the_results": {"notes": ["The second strongest line, at 617 cm⁻¹, is 94% as strong as the strongest, so a small error could make them change places.", "The Born charges, as means over directions and each element's atoms, are 4.31 for La, 2.81 for Mg, 2.07 for Ni and −2.25 for O. A line's dipole needn't follow from the mean Born charges, since their principal values run from −2.85 to −1.85 for O."]}, "run_times": {"this_property": ["r²SCAN+U DFPT Γ-point phonons, permittivity and Born charges with their ground state (10 atoms, 5×5×5 k-mesh, further k-points of its own for the field's response): 88 s on 16 vCPUs (Intel Xeon)."]}}